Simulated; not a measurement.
{"series": "one dangling bond's passivants (at H109, a dangling bond on Ge, backed by two Si and one Ge) in a stack of SiO₂ on relaxed Si₀.₅Ge₀.₅(001), by the passivant", "what_changes": "the passivant", "about": "These values are gathered from the members' own records, and the series may have further members that aren't given here. A pair of members is compared in the methods that have both. The methods disagree on it if two put it in opposite orders, each by more than any stated margin, and it's otherwise too close to tell if one is within that margin. Signs are counted likewise. A percentage is null where the mean size is within the margin. Agreement between methods doesn't show that they're right.", "quantities": [{"quantity": "the binding energy against the free atoms or radicals, in eV, with the Fermi level at mid-gap in Si₀.₅Ge₀.₅", "methods_and_checks": ["Plane-wave PAW DFT, with waves that fade out about a cutoff of 510 eV and end at 561, the one k-point (¼, ¼, ¼) and 0.01 eV of Gaussian smearing. The meta-GGA r²SCAN and the screened hybrid HSE06 each relaxed all the atoms, at a fixed lattice. The learned potential PET-MAD proposed the forms. Each defect is in its lowest held charge, and a group such as OH is whole unless a note says otherwise. A layer's band edges are calculated apart, in the same functional on a k-mesh, and lined up by the potential at its inner atoms. They are the bulk material's, and lack a thin layer's confinement, though a monolayer's are those of the lone sheet. A crystal's have r²SCAN's shift from spin–orbit coupling, which nothing else has, and a glass's lie in the tails of its bands. Against 10 measured activation energies of H₂'s reaction with dangling bonds and of the H's loss, with zero-point terms, HSE06 was 0.35 eV off on average (16% of their size). That missed our marks, but beat predicting no change between like cases. The others' mean misses were: HISS 0.36 eV (17%), r²SCAN 0.39 eV (18%). At the Si and Ge of a channel, its barriers counted from H₂ in the gas were on average 0.33 eV too low (21%), and its energies to free an H atom 0.48 eV too high (18%). Some of the measured barriers count from H₂ dissolved in the oxide, which could move that first error by 0.1 eV (6%) either way. Those are all in Si, SiGe, SiC or SiO₂, and no other material's, passivant's or step's energy was checked. r²SCAN's anharmonic X–H stretches were on average 2.6% from 12 measured ones, some of them on free surfaces. That failed our check, as it did no better between like cases than predicting no change. Against 10 measured levels of dangling bonds at Si and SiC under SiO₂, HSE06 was 0.58 eV off on average (28% of the gap). That failed our check, as it did no better between like cases than predicting no change. On Si its +1/0 levels were on average 0.31 eV too low (28%), and its 0/−1 levels 0.13 eV too high (12%). On SiC those of a C adatom over a second-layer C, which may not be the measured centre, were 2.01 eV too high (62%). Against 46 measured levels of main-group defects in bulk crystals, placed in the middle of such stacks' channels, HSE06 gave a value for 43, and was 0.13 eV off on average (7% of the gap). That missed our marks, but beat predicting no change between like cases. Against 24 measured levels of transition metals placed likewise, HSE06 was 0.18 eV off on average (13% of the gap). That passed our check. Against 9 measured levels in insulators, which are less surely assigned, HSE06 gave a value for 7, and was 0.54 eV off on average (8% of the insulator's calculated gap), mostly too low. That missed our marks, but beat predicting no change between like cases. Against 36 measured valence offsets at insulators, HSE06 was 0.73 eV off on average (36% of their size), mostly too low. That missed our marks, but beat predicting no change between like cases. HSE06's isotropic hyperfine couplings were a median of 22% from 9 measured ones. That missed our marks, but beat predicting no change between like cases. For SiO₂ on relaxed Si₀.₅Ge₀.₅(001), the HSE06 barrier for electrons from Si₀.₅Ge₀.₅ into amorphous SiO₂, as a mean over its interfaces, is 0.82 eV (27%) under one laboratory's measurement. "], "members": [{"member": "Cl", "note": "At mid-gap HSE06 has the charge −1 when bare, and 0 with the passivant. The stack was built round an H atom at this site, so a larger passivant may have less room than one that was there as the insulator grew.", "HSE06": 2.93, "HISS": 3.15, "r²SCAN": 3.04}, {"member": "F", "note": "At mid-gap HSE06 has the charge −1 when bare, and 0 with the passivant. The stack was built round an H atom at this site, so a larger passivant may have less room than one that was there as the insulator grew.", "HSE06": 4.47, "HISS": 4.74, "r²SCAN": 4.58}, {"member": "H", "note": "At mid-gap HSE06 has the charge −1 when bare, and 0 with the passivant.", "HSE06": 2.97, "HISS": 3.21, "r²SCAN": 2.94}, {"member": "OH", "note": "At mid-gap HSE06 has the charge −1 when bare, and 0 with the passivant. The stack was built round an H atom at this site, so a larger passivant may have less room than one that was there as the insulator grew. In HSE06's charge −1 the passivant has left the defect's own atoms, and bonds to Si4. In HSE06's charge −2 the passivant has left the defect's own atoms, and bonds to Si4. With the passivant: In HSE06's charge −1 and −2 every held start rebonded, so that the defect left the site at which it was made, or spread into the glass. A level to a charge that stayed includes that rearrangement, which needn't be undone when the carrier returns. With the passivant: In HSE06's charge −1 and −2 the defect's rebonding has left Ge5 short of a bond, about 5 Å away and 0.5 Å into the Si₀.₅Ge₀.₅ from interface 2, relaxed Si₀.₅Ge₀.₅(001) under SiO₂. A carrier on such an atom counts as staying at the defect, but the place given and the model of the images don't follow it there. ", "HSE06": 3.4, "HISS": 3.63, "r²SCAN": 3.45}], "agreement": {"margin": 0.05, "all methods": {"on_each_member's_sign": {"agree": 4, "disagree": 0}, "on_each_pair's_order": {"agree": 5, "disagree": 1}}, "HISS against HSE06": {"on_each_member's_sign": {"agree": 4, "disagree": 0}, "on_each_pair's_order": {"agree": 5, "disagree": 0, "too_close_to_tell": 1}, "mean_difference": 0.24, "mean_absolute_difference_as_percent_of_the_mean_size": 7.0, "mean_absolute_difference_in_changes_between_members_as_percent_of_their_mean_size": 3.2}, "r²SCAN against HSE06": {"on_each_member's_sign": {"agree": 4, "disagree": 0}, "on_each_pair's_order": {"agree": 5, "disagree": 0, "too_close_to_tell": 1}, "mean_difference": 0.06, "mean_absolute_difference_as_percent_of_the_mean_size": 2.2, "mean_absolute_difference_in_changes_between_members_as_percent_of_their_mean_size": 9.5}}}, {"quantity": "the energy that passivation takes up, in eV, with atoms exchanged with their elements and the Fermi level at mid-gap in Si₀.₅Ge₀.₅", "methods_and_checks": ["Plane-wave PAW DFT, with waves that fade out about a cutoff of 510 eV and end at 561, the one k-point (¼, ¼, ¼) and 0.01 eV of Gaussian smearing. The meta-GGA r²SCAN and the screened hybrid HSE06 each relaxed all the atoms, at a fixed lattice. The learned potential PET-MAD proposed the forms. Each defect is in its lowest held charge, and a group such as OH is whole unless a note says otherwise. A layer's band edges are calculated apart, in the same functional on a k-mesh, and lined up by the potential at its inner atoms. They are the bulk material's, and lack a thin layer's confinement, though a monolayer's are those of the lone sheet. A crystal's have r²SCAN's shift from spin–orbit coupling, which nothing else has, and a glass's lie in the tails of its bands. Against 10 measured activation energies of H₂'s reaction with dangling bonds and of the H's loss, with zero-point terms, HSE06 was 0.35 eV off on average (16% of their size). That missed our marks, but beat predicting no change between like cases. The others' mean misses were: HISS 0.36 eV (17%), r²SCAN 0.39 eV (18%). At the Si and Ge of a channel, its barriers counted from H₂ in the gas were on average 0.33 eV too low (21%), and its energies to free an H atom 0.48 eV too high (18%). Some of the measured barriers count from H₂ dissolved in the oxide, which could move that first error by 0.1 eV (6%) either way. Those are all in Si, SiGe, SiC or SiO₂, and no other material's, passivant's or step's energy was checked. r²SCAN's anharmonic X–H stretches were on average 2.6% from 12 measured ones, some of them on free surfaces. That failed our check, as it did no better between like cases than predicting no change. Against 10 measured levels of dangling bonds at Si and SiC under SiO₂, HSE06 was 0.58 eV off on average (28% of the gap). That failed our check, as it did no better between like cases than predicting no change. On Si its +1/0 levels were on average 0.31 eV too low (28%), and its 0/−1 levels 0.13 eV too high (12%). On SiC those of a C adatom over a second-layer C, which may not be the measured centre, were 2.01 eV too high (62%). Against 46 measured levels of main-group defects in bulk crystals, placed in the middle of such stacks' channels, HSE06 gave a value for 43, and was 0.13 eV off on average (7% of the gap). That missed our marks, but beat predicting no change between like cases. Against 24 measured levels of transition metals placed likewise, HSE06 was 0.18 eV off on average (13% of the gap). That passed our check. Against 9 measured levels in insulators, which are less surely assigned, HSE06 gave a value for 7, and was 0.54 eV off on average (8% of the insulator's calculated gap), mostly too low. That missed our marks, but beat predicting no change between like cases. Against 36 measured valence offsets at insulators, HSE06 was 0.73 eV off on average (36% of their size), mostly too low. That missed our marks, but beat predicting no change between like cases. HSE06's isotropic hyperfine couplings were a median of 22% from 9 measured ones. That missed our marks, but beat predicting no change between like cases. For SiO₂ on relaxed Si₀.₅Ge₀.₅(001), the HSE06 barrier for electrons from Si₀.₅Ge₀.₅ into amorphous SiO₂, as a mean over its interfaces, is 0.82 eV (27%) under one laboratory's measurement. "], "members": [{"member": "Cl", "note": "At mid-gap HSE06 has the charge −1 when bare, and 0 with the passivant. The stack was built round an H atom at this site, so a larger passivant may have less room than one that was there as the insulator grew.", "HSE06": -1.62, "HISS": -1.94, "r²SCAN": -1.74}, {"member": "F", "note": "At mid-gap HSE06 has the charge −1 when bare, and 0 with the passivant. The stack was built round an H atom at this site, so a larger passivant may have less room than one that was there as the insulator grew.", "HSE06": -3.7, "HISS": -4.09, "r²SCAN": -3.73}, {"member": "H", "note": "At mid-gap HSE06 has the charge −1 when bare, and 0 with the passivant.", "HSE06": -0.7, "HISS": -0.95, "r²SCAN": -0.6}, {"member": "N in place of the Ge", "note": "At mid-gap HSE06 has the charge −1 when bare, and 0 with the passivant.", "HSE06": -0.58, "HISS": -0.7, "r²SCAN": -0.6}, {"member": "OH", "note": "At mid-gap HSE06 has the charge −1 when bare, and 0 with the passivant. The stack was built round an H atom at this site, so a larger passivant may have less room than one that was there as the insulator grew. In HSE06's charge −1 the passivant has left the defect's own atoms, and bonds to Si4. In HSE06's charge −2 the passivant has left the defect's own atoms, and bonds to Si4. With the passivant: In HSE06's charge −1 and −2 every held start rebonded, so that the defect left the site at which it was made, or spread into the glass. A level to a charge that stayed includes that rearrangement, which needn't be undone when the carrier returns. With the passivant: In HSE06's charge −1 and −2 the defect's rebonding has left Ge5 short of a bond, about 5 Å away and 0.5 Å into the Si₀.₅Ge₀.₅ from interface 2, relaxed Si₀.₅Ge₀.₅(001) under SiO₂. A carrier on such an atom counts as staying at the defect, but the place given and the model of the images don't follow it there. ", "HSE06": -3.01, "HISS": -3.4, "r²SCAN": -3.0}, {"member": "P in place of the Ge", "note": "At mid-gap HSE06 has the charge −1 when bare, and 0 with the passivant.", "HSE06": -1.1, "HISS": -1.29, "r²SCAN": -0.99}], "agreement": {"margin": 0.05, "all methods": {"on_each_member's_sign": {"agree": 6, "disagree": 0}, "on_each_pair's_order": {"agree": 14, "disagree": 0, "too_close_to_tell": 1}}, "HISS against HSE06": {"on_each_member's_sign": {"agree": 6, "disagree": 0}, "on_each_pair's_order": {"agree": 15, "disagree": 0}, "mean_difference": -0.277, "mean_absolute_difference_as_percent_of_the_mean_size": 15.5, "mean_absolute_difference_in_changes_between_members_as_percent_of_their_mean_size": 8.8}, "r²SCAN against HSE06": {"on_each_member's_sign": {"agree": 6, "disagree": 0}, "on_each_pair's_order": {"agree": 14, "disagree": 0, "too_close_to_tell": 1}, "mean_difference": 0.00833, "mean_absolute_difference_as_percent_of_the_mean_size": 3.6, "mean_absolute_difference_in_changes_between_members_as_percent_of_their_mean_size": 6.8}}}, {"quantity": "the level 0/−1 with the passivant, in eV over the valence edge of Si₀.₅Ge₀.₅", "methods_and_checks": ["Plane-wave PAW DFT, with waves that fade out about a cutoff of 510 eV and end at 561, the one k-point (¼, ¼, ¼) and 0.01 eV of Gaussian smearing. The meta-GGA r²SCAN and the screened hybrid HSE06 each relaxed all the atoms, at a fixed lattice. The learned potential PET-MAD proposed the forms. Each defect is in its lowest held charge, and a group such as OH is whole unless a note says otherwise. A layer's band edges are calculated apart, in the same functional on a k-mesh, and lined up by the potential at its inner atoms. They are the bulk material's, and lack a thin layer's confinement, though a monolayer's are those of the lone sheet. A crystal's have r²SCAN's shift from spin–orbit coupling, which nothing else has, and a glass's lie in the tails of its bands. Against 10 measured activation energies of H₂'s reaction with dangling bonds and of the H's loss, with zero-point terms, HSE06 was 0.35 eV off on average (16% of their size). That missed our marks, but beat predicting no change between like cases. The others' mean misses were: HISS 0.36 eV (17%), r²SCAN 0.39 eV (18%). At the Si and Ge of a channel, its barriers counted from H₂ in the gas were on average 0.33 eV too low (21%), and its energies to free an H atom 0.48 eV too high (18%). Some of the measured barriers count from H₂ dissolved in the oxide, which could move that first error by 0.1 eV (6%) either way. Those are all in Si, SiGe, SiC or SiO₂, and no other material's, passivant's or step's energy was checked. r²SCAN's anharmonic X–H stretches were on average 2.6% from 12 measured ones, some of them on free surfaces. That failed our check, as it did no better between like cases than predicting no change. Against 10 measured levels of dangling bonds at Si and SiC under SiO₂, HSE06 was 0.58 eV off on average (28% of the gap). That failed our check, as it did no better between like cases than predicting no change. On Si its +1/0 levels were on average 0.31 eV too low (28%), and its 0/−1 levels 0.13 eV too high (12%). On SiC those of a C adatom over a second-layer C, which may not be the measured centre, were 2.01 eV too high (62%). Against 46 measured levels of main-group defects in bulk crystals, placed in the middle of such stacks' channels, HSE06 gave a value for 43, and was 0.13 eV off on average (7% of the gap). That missed our marks, but beat predicting no change between like cases. Against 24 measured levels of transition metals placed likewise, HSE06 was 0.18 eV off on average (13% of the gap). That passed our check. Against 9 measured levels in insulators, which are less surely assigned, HSE06 gave a value for 7, and was 0.54 eV off on average (8% of the insulator's calculated gap), mostly too low. That missed our marks, but beat predicting no change between like cases. Against 36 measured valence offsets at insulators, HSE06 was 0.73 eV off on average (36% of their size), mostly too low. That missed our marks, but beat predicting no change between like cases. HSE06's isotropic hyperfine couplings were a median of 22% from 9 measured ones. That missed our marks, but beat predicting no change between like cases. For SiO₂ on relaxed Si₀.₅Ge₀.₅(001), the HSE06 barrier for electrons from Si₀.₅Ge₀.₅ into amorphous SiO₂, as a mean over its interfaces, is 0.82 eV (27%) under one laboratory's measurement. "], "members": [{"member": "N in place of the Ge", "HSE06": 0.94, "HISS": 1.08, "TASK": 0.52, "r²SCAN": 0.59}, {"member": "OH", "note": "In HSE06 these two charges are never the lowest together. The stack was built round an H atom at this site, so a larger passivant may have less room than one that was there as the insulator grew. In HSE06's charge −1 the passivant has left the defect's own atoms, and bonds to Si4. In HSE06's charge −2 the passivant has left the defect's own atoms, and bonds to Si4. With the passivant: In HSE06's charge −1 and −2 every held start rebonded, so that the defect left the site at which it was made, or spread into the glass. A level to a charge that stayed includes that rearrangement, which needn't be undone when the carrier returns. With the passivant: In HSE06's charge −1 and −2 the defect's rebonding has left Ge5 short of a bond, about 5 Å away and 0.5 Å into the Si₀.₅Ge₀.₅ from interface 2, relaxed Si₀.₅Ge₀.₅(001) under SiO₂. A carrier on such an atom counts as staying at the defect, but the place given and the model of the images don't follow it there. ", "HSE06": 1.55, "HISS": 1.81, "TASK": 1.58, "r²SCAN": 1.18}], "agreement": {"margin": 0.05, "HISS against HSE06": {"on_each_member's_sign": {"agree": 2, "disagree": 0}, "on_each_pair's_order": {"agree": 1, "disagree": 0}, "mean_difference": 0.2, "mean_absolute_difference_as_percent_of_the_mean_size": 16.1, "mean_absolute_difference_in_changes_between_members_as_percent_of_their_mean_size": 19.7}, "TASK against HSE06": {"on_each_member's_sign": {"agree": 2, "disagree": 0}, "on_each_pair's_order": {"agree": 1, "disagree": 0}, "mean_difference": -0.195, "mean_absolute_difference_as_percent_of_the_mean_size": 18.1, "mean_absolute_difference_in_changes_between_members_as_percent_of_their_mean_size": 73.8}, "r²SCAN against HSE06": {"on_each_member's_sign": {"agree": 2, "disagree": 0}, "on_each_pair's_order": {"agree": 1, "disagree": 0}, "mean_difference": -0.36, "mean_absolute_difference_as_percent_of_the_mean_size": 28.9, "mean_absolute_difference_in_changes_between_members_as_percent_of_their_mean_size": 3.3}}}, {"quantity": "the level −1/−2 with the passivant, in eV over the valence edge of Si₀.₅Ge₀.₅", "methods_and_checks": ["Plane-wave PAW DFT, with waves that fade out about a cutoff of 510 eV and end at 561, the one k-point (¼, ¼, ¼) and 0.01 eV of Gaussian smearing. The meta-GGA r²SCAN and the screened hybrid HSE06 each relaxed all the atoms, at a fixed lattice. The learned potential PET-MAD proposed the forms. Each defect is in its lowest held charge, and a group such as OH is whole unless a note says otherwise. A layer's band edges are calculated apart, in the same functional on a k-mesh, and lined up by the potential at its inner atoms. They are the bulk material's, and lack a thin layer's confinement, though a monolayer's are those of the lone sheet. A crystal's have r²SCAN's shift from spin–orbit coupling, which nothing else has, and a glass's lie in the tails of its bands. Against 10 measured activation energies of H₂'s reaction with dangling bonds and of the H's loss, with zero-point terms, HSE06 was 0.35 eV off on average (16% of their size). That missed our marks, but beat predicting no change between like cases. The others' mean misses were: HISS 0.36 eV (17%), r²SCAN 0.39 eV (18%). At the Si and Ge of a channel, its barriers counted from H₂ in the gas were on average 0.33 eV too low (21%), and its energies to free an H atom 0.48 eV too high (18%). Some of the measured barriers count from H₂ dissolved in the oxide, which could move that first error by 0.1 eV (6%) either way. Those are all in Si, SiGe, SiC or SiO₂, and no other material's, passivant's or step's energy was checked. r²SCAN's anharmonic X–H stretches were on average 2.6% from 12 measured ones, some of them on free surfaces. That failed our check, as it did no better between like cases than predicting no change. Against 10 measured levels of dangling bonds at Si and SiC under SiO₂, HSE06 was 0.58 eV off on average (28% of the gap). That failed our check, as it did no better between like cases than predicting no change. On Si its +1/0 levels were on average 0.31 eV too low (28%), and its 0/−1 levels 0.13 eV too high (12%). On SiC those of a C adatom over a second-layer C, which may not be the measured centre, were 2.01 eV too high (62%). Against 46 measured levels of main-group defects in bulk crystals, placed in the middle of such stacks' channels, HSE06 gave a value for 43, and was 0.13 eV off on average (7% of the gap). That missed our marks, but beat predicting no change between like cases. Against 24 measured levels of transition metals placed likewise, HSE06 was 0.18 eV off on average (13% of the gap). That passed our check. Against 9 measured levels in insulators, which are less surely assigned, HSE06 gave a value for 7, and was 0.54 eV off on average (8% of the insulator's calculated gap), mostly too low. That missed our marks, but beat predicting no change between like cases. Against 36 measured valence offsets at insulators, HSE06 was 0.73 eV off on average (36% of their size), mostly too low. That missed our marks, but beat predicting no change between like cases. HSE06's isotropic hyperfine couplings were a median of 22% from 9 measured ones. That missed our marks, but beat predicting no change between like cases. For SiO₂ on relaxed Si₀.₅Ge₀.₅(001), the HSE06 barrier for electrons from Si₀.₅Ge₀.₅ into amorphous SiO₂, as a mean over its interfaces, is 0.82 eV (27%) under one laboratory's measurement. "], "members": [{"member": "N in place of the Ge", "HSE06": 0.96, "HISS": 1.26, "TASK": 0.82, "r²SCAN": 0.71}, {"member": "OH", "note": "In HSE06 these two charges are never the lowest together. The stack was built round an H atom at this site, so a larger passivant may have less room than one that was there as the insulator grew. In HSE06's charge −1 the passivant has left the defect's own atoms, and bonds to Si4. In HSE06's charge −2 the passivant has left the defect's own atoms, and bonds to Si4. With the passivant: In HSE06's charge −1 and −2 every held start rebonded, so that the defect left the site at which it was made, or spread into the glass. A level to a charge that stayed includes that rearrangement, which needn't be undone when the carrier returns. With the passivant: In HSE06's charge −1 and −2 the defect's rebonding has left Ge5 short of a bond, about 5 Å away and 0.5 Å into the Si₀.₅Ge₀.₅ from interface 2, relaxed Si₀.₅Ge₀.₅(001) under SiO₂. A carrier on such an atom counts as staying at the defect, but the place given and the model of the images don't follow it there. ", "HSE06": 0.85, "HISS": 1.14, "TASK": 0.68, "r²SCAN": 0.58}], "agreement": {"margin": 0.05, "HISS against HSE06": {"on_each_member's_sign": {"agree": 2, "disagree": 0}, "on_each_pair's_order": {"agree": 1, "disagree": 0}, "mean_difference": 0.295, "mean_absolute_difference_as_percent_of_the_mean_size": 32.6, "mean_absolute_difference_in_changes_between_members_as_percent_of_their_mean_size": 9.1}, "TASK against HSE06": {"on_each_member's_sign": {"agree": 2, "disagree": 0}, "on_each_pair's_order": {"agree": 1, "disagree": 0}, "mean_difference": -0.155, "mean_absolute_difference_as_percent_of_the_mean_size": 17.1, "mean_absolute_difference_in_changes_between_members_as_percent_of_their_mean_size": 27.3}, "r²SCAN against HSE06": {"on_each_member's_sign": {"agree": 2, "disagree": 0}, "on_each_pair's_order": {"agree": 1, "disagree": 0}, "mean_difference": -0.26, "mean_absolute_difference_as_percent_of_the_mean_size": 28.7, "mean_absolute_difference_in_changes_between_members_as_percent_of_their_mean_size": 18.2}}}]}